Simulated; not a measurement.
{"formula": "MoNi6Cu", "space_group": "P4/mmm", "property": "electric field gradients and quadrupole couplings", "method": {"name": "r²SCAN", "program": "our DFT code", "known_error": "In our tests on 74 crystals, none a known magnet or with a U, 83 quadrupole couplings lay typically 10% from the measured ones, but small ones can be far off, and in four salts with nearly degenerate d orbitals Fe's Mössbauer splittings were mostly 1.6 to 3 times too large."}, "notes": ["The gradients are for atoms at rest. Vzz is the tensor's principal value of largest size. A coupling is the size of eQVzz/h, for the isotope's tabulated quadrupole moment Q (Stone, IAEA, INDC(NDS)-0833, 2021). A site's number counts its element's sites in the structure's order.", "The gradients are those of the magnetic state, whose order, uneven filling of the orbitals or slight distortion can give a site a gradient or an asymmetry that the structure's symmetry forbids. Where it makes a site's atoms differ, the largest is given. An NQR line leaves out the hyperfine field of that order, which would split it."], "caution": "Some of these results are doubtful; see the notes after them.", "values": {"sites": {"Mo": {"Vzz_1e21_V_per_m2": 1.59, "asymmetry": 0.0, "isotope": "95Mo", "quadrupole_coupling_size_MHz": 0.844, "highest_NQR_line_MHz": 0.253}, "Ni1": {"Vzz_1e21_V_per_m2": -3.43, "asymmetry": 0.0, "isotope": "61Ni", "quadrupole_coupling_size_MHz": 13.4, "highest_NQR_line_MHz": 6.72}, "Ni2": {"Vzz_1e21_V_per_m2": 0.88, "asymmetry": 0.0, "isotope": "61Ni", "quadrupole_coupling_size_MHz": 3.43, "highest_NQR_line_MHz": 1.71}, "Ni3": {"Vzz_1e21_V_per_m2": -2.01, "asymmetry": 0.01, "isotope": "61Ni", "quadrupole_coupling_size_MHz": 7.87, "highest_NQR_line_MHz": 3.93}, "Cu": {"Vzz_1e21_V_per_m2": 1.02, "asymmetry": 0.0, "Vzz_axis": "along c", "isotope": "63Cu", "quadrupole_coupling_size_MHz": 5.41, "highest_NQR_line_MHz": 2.7}}}, "structure": {"cell": {"a": 3.569, "c": 6.973}, "sites": [["Mo", "1a", 0, 0, 0], ["Ni", "1c", 0.5, 0.5, 0], ["Ni", "1d", 0.5, 0.5, 0.5], ["Ni", "4i", 0, 0.5, 0.2516], ["Cu", "1b", 0, 0, 0.5]], "relaxed_in": "r²SCAN", "starting_structure": "a calculated one from the Alexandria database"}, "ground_state": {"method": "r²SCAN", "program": "our DFT code", "energy_above_hull_meV_per_atom": 20, "magnetic_order": "ferromagnetic", "kind_of_order_is_decided_in_this_method": false}, "notes_on_the_results": {"notes": ["By Löwdin's projections, Cu's d orbitals hold 9.77 electrons, and dxy + dx²−y² − (dxz + dyz)/2 − dz² is +0.01, with z along the axis of Vzz. These counts move charge from anions to cations, so they compare only between sites with like neighbours, and to about 0.03 electron. A positive imbalance makes Vzz more positive, but uneven p orbitals, which aren't counted, often outweigh it.", "The gradient at Ni1, Ni2 and Ni3 is less sure than the known error says. In our repeats of gradients over 0.3 × 10²¹ V/m² that passed our other checks, our DFT code's and VASP's sizes differed by over a quarter at 17 of 48 sites of Ni and 12 of 44 of Ir, against 4% of all others.", "At Mo, Ni1, Ni2 and Ni3, a coarser mesh of k-points may change the gradient by up to a quarter, or by 0.04 × 10²¹ V/m² where it is small.", "The remaining notes are on the crystal's structure and ground state.", "The magnetic order is undecided, since the lowest states are too close to rank with confidence. DFT often gives a metal weak moments that the real one lacks, so this one's may not be real."]}, "run_times": {"this_property": ["Our DFT code, r²SCAN single point with electric field gradients, 2 runs (8 atoms, spin-polarised): 53 s (2,028 k-points) and 77 s (4,536 k-points) on 16 vCPUs (AMD EPYC).", "Our DFT code, r²SCAN single point (8 atoms, 1,024 k-points, spin-polarised): 1.8 min on 4 vCPUs (AMD EPYC).", "Together these used 42 vCPU-minutes."]}}